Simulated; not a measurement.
{"formula": "Sn3(P2O7)2", "space_group": "P2_1/c", "property": "relaxed structure and formation energy", "method": {"name": "r²SCAN", "program": "dft", "known_error": "On oxides and halides in our tests, it missed measured formation enthalpies by 0.07 eV per atom and volumes by 1% on average. Its competing phases and elements may have used any of our builds. Put on one zero, their energies agreed within 0.13 meV per atom in nine of ten, but about one magnetic run in fifty ended in another state."}, "notes": ["The values with spin–orbit coupling rest on a further run, with no atom moved. All the others leave it out.", "The hull is built from a list of measured and predicted phases of these elements, in the same method. Most of those were relaxed by a learned potential and then loosely by DFT, which in a few left the potential's cell as it was.", "A label such as Sn1 counts that element's sites, in the structure's order.", "The formation energy is relative to grey Sn, black P (measured enthalpies usually start from red P or else from white P, which lies higher) and O₂ molecules.", "The gap in r²SCAN is typically 20 to 30% too narrow, by our tests."], "caution": "Some of these results are doubtful; see the notes after them.", "structure": {"cell": {"a": 9.184, "b": 8.866, "c": 7.805, "beta": 106.97}, "sites": [["Sn", "2a", 0, 0, 0], ["Sn", "4e", 0.3034, 0.0704, 0.7062], ["P", "4e", 0.1385, 0.6836, 0.8716], ["P", "4e", 0.3341, 0.4701, 0.7855], ["O", "4e", -0.0038, 0.1385, 0.7895], ["O", "4e", 0.1369, 0.6469, 0.4034], ["O", "4e", 0.1489, 0.5944, 1.039], ["O", "4e", 0.1939, 0.0989, 0.1462], ["O", "4e", 0.289, 0.6445, 0.8127], ["O", "4e", 0.3619, 0.1116, 0.4621], ["O", "4e", 0.5318, -0.0291, 0.7878]], "relaxed_in": "r²SCAN", "before_relaxation": {"source": "a calculated one from the Materials Project", "space_group": "P2_1/c", "cell": {"a": 8.928, "b": 8.933, "c": 9.18, "beta": 110.13}, "sites": [["Sn", "2a", 0, 0, 0], ["Sn", "4e", 0.244, 0.1049, 0.5831], ["P", "4e", 0.1145, 0.6948, 0.8227], ["P", "4e", 0.3526, 0.5028, 0.7774], ["O", "4e", 0.0055, 0.1653, 0.8443], ["O", "4e", 0.0973, 0.6422, 0.3647], ["O", "4e", 0.1, 0.5846, 0.9438], ["O", "4e", 0.2323, 0.0516, 0.1187], ["O", "4e", 0.2903, 0.669, 0.8106], ["O", "4e", 0.3483, 0.1064, 0.4041], ["O", "4e", 0.4844, 0.0243, 0.7342]]}}, "values": {"formation_energy_eV_per_atom": -2.111, "energy_above_hull_meV_per_atom": 34, "cohesive_energy_eV_per_atom": 5.12, "band_gap_eV": 4.06, "gap_is_direct": false, "least_direct_gap_eV": 4.1, "density_g_per_cm3": 3.85, "volume_Å3_per_atom": 14.47, "magnetic_order": "none", "formation_energy_with_spin_orbit_eV_per_atom": -2.107, "band_gap_with_spin_orbit_eV": 4.05, "least_direct_gap_with_spin_orbit_eV": 4.1, "dimensions_of_bonding": 3, "is_polar": false, "nearest_neighbours_Å": {"P–O": 1.5, "Sn–O": 2.01}, "neighbours": {"Sn1": "6 O (2 at 2.01, 2 at 2.04 and 2 at 2.10 Å) [SnO₆ octahedron]", "Sn2": "3 O (1 at 2.16, 1 at 2.18 and 1 at 2.19 Å) [distorted SnO₃ trigonal pyramid]", "P1 and P2": "4 O at 1.50 to 1.63 Å", "O1, O2, O3, O4, O6 and O7": "1 P at 1.50 to 1.55 Å and 1 Sn at 2.01 to 2.19 Å (P–O–Sn 129 to 137°)", "O5": "2 P at 1.62 and 1.63 Å (121° apart)"}, "lowest_mixture_of_other_formulas": [{"formula": "Sn2P2O7", "space_group": "P-1", "share_of_atoms": 0.524, "formation_energy_eV_per_atom": -2.061, "structure_is_from": "the Materials Project"}, {"formula": "SnP2O7", "space_group": "P-1", "share_of_atoms": 0.476, "formation_energy_eV_per_atom": -2.238, "structure_is_from": "the Materials Project"}], "energy_above_that_mixture_meV_per_atom": 34}, "notes_on_the_results": {"notes": ["DFT reaches this structure both by itself and after a learned potential has taken the relaxation's first steps. No distortion of lower symmetry was looked for, except any that an order of spins or orbitals brings, so the crystal may be unstable against one.", "The crystal's relaxation moved far from the starting structure.", "Through its 6 O, Sn1 shares corners with 6 P. Through its 3 O, Sn2 shares corners with 3 P. Through its 4 O, each P shares corners with 3 Sn and 1 P (P–O–P 121°).", "No moments survive from a start with parallel spins.", "The band gap is indirect, from a point near k = (0.54, 0, −0.2) to the zone-boundary point k = (0.5, 0.5, −0.5). The least direct gap lies at a point near k = (0.55, 0.11, −0.29). Here k is in the reciprocal axes of the conventional cell."]}, "run_times": {"relaxation_and_ground_state": ["The learned potential PET-MAD, first guess at the structure, which DFT may not use (42 atoms): 25 s on 4 vCPUs (AMD EPYC).", "r²SCAN single point, 3 runs (42 atoms): from 10 s (16 k-points, spin-polarised) to 19 s (72 k-points) on 16 vCPUs (AMD EPYC), summing to 46 s.", "r²SCAN single point (42 atoms, 12 k-points): 16 s on 4 vCPUs (AMD EPYC).", "r²SCAN relaxation, 3 runs (42 atoms): from 7 s (12 k-points, 2 steps) to 17 s (12 k-points, 13 steps) on 16 vCPUs (AMD EPYC), summing to 40 s.", "r²SCAN single point with band energies, 3 runs (42 atoms, 16 k-points): from 10 s (bands at 10 k-points) to 37 s (bands at 70 k-points) on 16 vCPUs (AMD EPYC), summing to 69 s.", "r²SCAN+SOC single point with band energies (42 atoms, 12 k-points, bands at 16 k-points): 34 s on 16 vCPUs (AMD EPYC).", "Together these used 53 vCPU-minutes."]}}